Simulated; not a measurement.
{"formula": "Ti4ZnAlO2", "space_group": "P-6m2", "property": "electric field gradients and quadrupole couplings", "method": {"name": "r²SCAN", "program": "dft", "known_error": "In our tests on 74 crystals, none a known magnet or with a U, 83 quadrupole couplings lay typically 10% from the measured ones, but small ones can be far off, and in four salts with nearly degenerate d orbitals Fe's Mössbauer splittings were mostly 1.6 to 3 times too large."}, "notes": ["The gradients are for atoms at rest. Vzz is the tensor's principal value of largest size. A coupling is the size of eQVzz/h, for the isotope's tabulated quadrupole moment Q (Stone, IAEA, INDC(NDS)-0833, 2021). A site's number counts its element's sites in the structure's order.", "The gradients are those of the magnetic state, whose order, uneven filling of the orbitals or slight distortion can give a site a gradient or an asymmetry that the structure's symmetry forbids. Where it makes a site's atoms differ, the largest is given. An NQR line leaves out the hyperfine field of that order, which would split it.", "The remaining notes are on the crystal's structure and ground state.", "r²SCAN can give a metal moments that are too large, or that the real one lacks, and can choose the wrong order."], "caution": "Some of these results are doubtful; see the notes after them.", "structure": {"cell": {"a": 2.911, "c": 13.988}, "sites": [["Ti", "2g", 0, 0, 0.3424], ["Ti", "2h", "1/3", "2/3", 0.1561], ["Zn", "1a", 0, 0, 0], ["Al", "1d", "1/3", "2/3", 0.5], ["O", "2i", "2/3", "1/3", 0.2482]], "relaxed_in": "r²SCAN", "starting_structure": "a calculated one from the Open Quantum Materials Database"}, "values": {"sites": {"Ti1": {"Vzz_1e21_V_per_m2": 1.12, "asymmetry": 0.0, "isotope": "49Ti", "quadrupole_coupling_size_MHz": 6.69, "highest_NQR_line_MHz": 1.43}, "Ti2": {"Vzz_1e21_V_per_m2": 0.98, "asymmetry": 0.0, "isotope": "49Ti", "quadrupole_coupling_size_MHz": 5.85, "highest_NQR_line_MHz": 1.25}, "Zn": {"Vzz_1e21_V_per_m2": -8.8, "asymmetry": 0.0, "isotope": "67Zn", "quadrupole_coupling_size_MHz": 26.0, "highest_NQR_line_MHz": 7.79}, "Al": {"Vzz_1e21_V_per_m2": -3.75, "asymmetry": 0.0, "Vzz_axis": "along c", "isotope": "27Al", "quadrupole_coupling_size_MHz": 13.3, "highest_NQR_line_MHz": 3.99}, "O": {"Vzz_1e21_V_per_m2": -0.5, "asymmetry": 0.0, "isotope": "17O", "quadrupole_coupling_size_MHz": 0.308, "highest_NQR_line_MHz": 0.092}}}, "ground_state": {"method": "r²SCAN", "program": "dft", "energy_above_hull_meV_per_atom": 116, "magnetic_order": "ferromagnetic", "kind_of_order_is_decided_in_this_method": false}, "notes_on_the_results": {"notes": ["By Löwdin's projections, Al's p orbital along the axis of Vzz holds 1.04 electrons, and the two across it 0.70 each on average. These counts move charge from anions to cations, so they compare only between sites with like neighbours, and to about 0.03 electron. In our tests such counts followed large changes of a gradient, but not always those of about 10%.", "At Ti1, Ti2, Zn and O, a coarser mesh of k-points may change the gradient by up to a quarter, or by 0.04 × 10²¹ V/m² where it is small.", "The remaining notes are on the crystal's structure and ground state.", "The magnetic order is undecided, since the lowest states are too close to rank with confidence."]}, "run_times": {"this_property": ["r²SCAN single point with electric field gradients, 2 runs (8 atoms, spin-polarised): 50 s (2,420 k-points) and 2.1 min (4,704 k-points) on 16 vCPUs (Intel Xeon).", "r²SCAN single point (8 atoms, 1,156 k-points, spin-polarised): 1.8 min on 4 vCPUs (Intel Xeon).", "Together these used 54 vCPU-minutes."]}}